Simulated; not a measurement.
{"formula": "BiIrS2", "space_group": "R-3m", "property": "band gap", "method": {"name": "HSE06, without phonons or spin–orbit coupling, but for the values that name the coupling", "program": "dft", "known_error": "In our tests HSE06 closed several narrow gaps, of up to 0.3 eV, and an optical one of 0.75 eV. A zero can also be false where the real crystal has a lower symmetry."}, "notes": ["The calculation keeps the crystal's symmetry, so it could miss a gap that needs orbitals or charges to order, or atoms to pair."], "structure": {"cell": {"a": 3.566, "c": 24.17}, "sites": [["Bi", "3a", 0, 0, 0], ["Ir", "3b", 0, 0, 0.5], ["S", "6c", 0, 0, 0.1181]], "relaxed_in": "r²SCAN", "starting_structure": "a calculated one from the Open Quantum Materials Database"}, "values": {"band_gap_eV": 0.0, "band_gap_with_spin_orbit_eV": 0.0}, "ground_state": {"method": "r²SCAN", "program": "dft", "energy_above_hull_meV_per_atom": 39, "band_gap_eV": 0.0, "band_gap_with_spin_orbit_eV": 0.0, "magnetic_order": "none"}, "notes_on_the_results": {"notes": ["When HSE06 is made self-consistent with spin–orbit coupling, there is still no gap.", "The remaining notes are on the crystal's structure and ground state.", "Spin–orbit coupling takes the ground state's density of states at the Fermi level from 0.16 to 0.20 per eV per atom."]}, "run_times": {"this_property": ["HSE06 single point with band energies (4 atoms, 200 k-points, bands at 6 k-points): 17 s on 16 vCPUs (AMD EPYC).", "HSE06 single point (4 atoms, 200 k-points): 10 s on 16 vCPUs (AMD EPYC).", "r²SCAN+SOC single point with band energies (4 atoms, 432 k-points, with a search for the band edges over many further k-points): 6 s on 16 vCPUs (AMD EPYC).", "HSE06+SOC single point with band energies (4 atoms, 200 k-points, bands at 4 k-points): 2.0 min on 16 vCPUs (AMD EPYC).", "Together these used 41 vCPU-minutes."]}}